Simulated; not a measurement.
{"formula": "V2Rh9Al", "space_group": "P4/mmm", "property": "orbital make-up of the electronic states", "method": {"name": "r²SCAN, with Löwdin's projections of the states", "program": "our DFT code", "known_error": "In our tests on 61 crystals, our DFT code and VASP agreed within 0.05 eV on a centre and 1 point on a share nine times in ten, but another choice of orbitals often changes a share by 10 to 60% of itself, and typically moves a centre by 0.1 eV, or by 0.3 for an early metal's d and 0.7 for a metal's p."}, "notes": ["Our DFT code projects the states on free atoms' orbitals, made orthogonal by Löwdin's method, and our own script averages over energy, so counts and shares are approximate.", "A shell's centre is the mean energy of the middle 80% of its filled states, over all its element's atoms, and its marks are the means around their 10% and 90% points. Its count includes its share of the bonds, so a formally empty shell has one too.", "Energies are from the Fermi level, and states are counted down to −12 eV, or −17 for V 3d and Al 3p. A shell may have gaps between its marks, so its centre is a mean and needn't be a level. Weight in a distant band can pull a mark far out, and the centre too.", "Densities of states are of both spins, and are converged to about 5%, except beside narrow peaks and in dips. Those at the Fermi level are averaged over about 0.1 eV, so beside a steep edge they take in its tail.", "The rest of the states lies in shells that aren't named, such as most elements' outer s, or in no orbital, as between the atoms. Most metals' empty p shells aren't projected on, so their neighbours' counts and shares take in part of that weight."], "values": {"filled_shells": {"V 3d": {"electrons_per_atom": 3.7, "centre_eV": -2.34, "lower_mark_eV": -5.0, "upper_mark_eV": -0.4}, "Rh 4d": {"electrons_per_atom": 8.2, "centre_eV": -3.0, "lower_mark_eV": -5.2, "upper_mark_eV": -0.8}, "Al 3p": {"electrons_per_atom": 2.1, "centre_eV": -3.91, "lower_mark_eV": -6.1, "upper_mark_eV": -1.1}}, "states_at_the_fermi_level_per_eV_per_atom": 0.64, "mean_states_per_eV_per_atom_in_ranges_from_the_fermi_level": {"−1.5 to 0 eV": 1.21, "−0.3 to 0 eV": 0.83, "0 to 0.3 eV": 0.63, "0 to 1.5 eV": 1.02}, "shares_at_the_fermi_level_percent": {"Rh 4d": 67, "V 3d": 16, "Al 3p": 2, "the rest": 14}, "states_at_the_fermi_level_per_eV_per_atom_of_its_element": {"V 3d": 0.63, "Rh 4d": 0.58, "Al 3p": 0.15}}, "structure": {"cell": {"a": 3.783, "c": 11.344}, "sites": [["V", "2g", 0, 0, 0.3281], ["Rh", "1c", 0.5, 0.5, 0], ["Rh", "2e", 0, 0.5, 0.5], ["Rh", "2h", 0.5, 0.5, 0.336], ["Rh", "4i", 0, 0.5, 0.1718], ["Al", "1a", 0, 0, 0]], "relaxed_in": "r²SCAN", "starting_structure": "a calculated one from the Alexandria database"}, "ground_state": {"method": "r²SCAN", "program": "our DFT code", "energy_above_hull_meV_per_atom": 22, "magnetic_order": "none"}, "notes_on_the_results": {"notes": ["Within 1.5 eV of the Fermi level the density of states, per eV and atom and averaged over about 0.1 eV, is highest (1.64) at +1.15 eV. Within 1.5 eV of the Fermi level it is lowest (0.50) at +0.40 eV."]}, "run_times": {"this_property": ["Our DFT code, r²SCAN single point with density of states (12 atoms, 243 k-points, 1,734-point k-mesh for the density of states): 20 s on 16 vCPUs (Intel Xeon)."]}}